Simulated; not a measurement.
{"formula": "Cs3PuNb2O8", "space_group": "P-3m1", "property": "relaxed structure and formation energy", "method": {"name": "r²SCAN+U (U = 1 eV on Pu)", "program": "dft", "known_error": "On 18 oxides and halides of Np and Pu in our tests, each left out of the fit of its elements' energies, it missed measured formation enthalpies by 0.04 eV per atom on average, but, partly against estimated enthalpies, it put some halides 0.05 to 0.27 too low. Its competing phases and elements may have used any of our builds."}, "notes": ["A learned potential took the relaxation's first steps, and DFT finished it. No distortion of lower symmetry was looked for, except any that an order of spins or orbitals brings, so the crystal may be unstable against one.", "The values with spin–orbit coupling rest on a further run, with no atom moved and the spins started along c. All the others leave it out.", "The energies of the metals with a U, and of O₂, F₂ and Cl₂, each have a shift that is fitted to measured formation enthalpies.", "The density takes Pu's mass number as 244.", "A label such as Cs1 counts that element's sites, in the structure's order.", "The formation energy is relative to bcc Cs, Pu's fitted energy, bcc Nb and O₂'s fitted energy.", "Our list of phases has no other structure of this formula, so none was compared.", "The moments on plutonium are the spins alone, without the orbital moment, which opposes the spin and is usually as large or larger. The real moments on plutonium, and their order, may be quite different, or they may vanish. With five 5f electrons plutonium's real moment is about 1 μB at most, and with six it is zero, so a larger spin here doesn't mean a larger real moment.", "Plutonium has no stable isotope, so this crystal is radioactive.", "Its gap is called direct or indirect in the zone of the magnetic cell, which is twice as large as the crystal's primitive cell and folds its bands.", "The formation energy isn't corrected for spin–orbit coupling.", "In our tests on NpO₂ and PuO₂, the gap in r²SCAN+U was 0.9 to 1.4 eV too narrow (against the measured gaps in McCleskey et al., J. Appl. Phys. 113, 013515, 2013).", "With spin–orbit coupling a gap in r²SCAN+U is usually too narrow, so it needn't be nearer the real one than the gap without.", "r²SCAN+U can choose the wrong magnetic order, or give one to a crystal that really has none."], "caution": "Some of these results are doubtful; see the notes after them.", "structure": {"cell": {"a": 6.403, "c": 8.368}, "sites": [["Cs", "1a", 0, 0, 0], ["Cs", "2d", "1/3", "2/3", 0.2929], ["Pu", "1b", 0, 0, 0.5], ["Nb", "2d", "1/3", "2/3", 0.7395], ["O", "2d", "1/3", "2/3", 0.9535], ["O", "6i", 0.1737, 0.8263, 0.6654]], "relaxed_in": "r²SCAN+U (U = 1 eV on Pu)", "before_relaxation": {"source": "a calculated one from the Alexandria database", "space_group": "P-3m1", "cell": {"a": 6.451, "c": 8.505}, "sites": [["Cs", "1a", 0, 0, 0], ["Cs", "2d", "1/3", "2/3", 0.2841], ["Pu", "1b", 0, 0, 0.5], ["Nb", "2d", "1/3", "2/3", 0.7321], ["O", "2d", "1/3", "2/3", 0.9466], ["O", "6i", 0.1716, 0.8284, 0.6598]]}}, "values": {"formation_energy_eV_per_atom": -2.841, "energy_above_hull_meV_per_atom": 3, "band_gap_eV": 2.05, "gap_is_direct": true, "least_direct_gap_eV": 2.05, "density_g_per_cm3": 5.35, "volume_Å3_per_atom": 21.22, "magnetic_order": "antiferromagnetic", "kind_of_order_is_decided_in_this_method": false, "net_moment_μB_per_formula_unit": 0.0, "band_gap_with_spin_orbit_eV": 1.82, "dimensions_of_bonding": 3, "is_polar": false, "nearest_neighbours_Å": {"Nb–O": 1.79, "Pu–O": 2.37, "Cs–O": 2.84}, "neighbours": {"Cs1": "12 O (6 at 3.40 and 6 at 3.72 Å)", "Cs2": "7 O (1 at 2.84 and 6 at 3.22 Å) [3 more O at 3.59 Å]", "Pu": "6 O at 2.37 Å [PuO₆ octahedron]", "Nb": "4 O (1 at 1.79 and 3 at 1.88 Å) [NbO₄ tetrahedron]", "O1": "1 Nb at 1.79 Å and 4 Cs (1 at 2.84 and 3 at 3.72 Å)", "O2": "1 Nb at 1.88 Å, 1 Pu at 2.37 Å and 3 Cs (2 at 3.22 and 1 at 3.40 Å)"}, "shortest_distances_of_other_pairs_Å": {"Cs–Nb": 3.71}, "lowest_mixture_of_other_formulas": [{"formula": "Cs3NbO4", "space_group": "Pnma", "share_of_atoms": 0.571, "formation_energy_eV_per_atom": -2.449, "structure_is_from": "Alexandria"}, {"formula": "PuNbO4", "space_group": "C2/c", "share_of_atoms": 0.429, "formation_energy_eV_per_atom": -3.37, "structure_is_by_analogy": true}], "energy_above_that_mixture_meV_per_atom": 3}, "notes_on_the_results": {"notes": ["The hull is built from a list of measured and predicted phases of these elements, in the same method. Most of those were relaxed by a learned potential and then loosely by DFT, which in a few left the potential's cell as it was. Where a further search of such a phase's structure and magnetic order ended lower and lowers the hull, that result counts.", "The lowest orders that were compared lie within 1 meV per magnetic atom of each other, so in this method the crystal would order only below about 10 K, if at all, unless other pairs of spins couple more strongly.", "Through its 6 O, Pu shares corners with 6 Nb. Through its 4 O, Nb shares corners with 3 Pu. That count leaves out Cs.", "The magnetic order is undecided, since the lowest states are too close to rank with confidence.", "The gap depends on the order: in r²SCAN+U and on the same k-points, another state, with a net moment of 5.0 μB per formula unit, has a gap that is 0.14 eV narrower.", "An order of the f orbitals strains the crystal by up to 0.4% and shifts atoms by up to 0.04 Å, which is averaged out in the structure that is given. Before that averaging, Pu has 6 O (4 at 2.36 and 2 at 2.40 Å).", "Occupations of the f shells' natural orbitals, out of 1 for each spin, with U = 1 eV on Pu: Pu, majority 1.00, 0.99 × 3, 0.98, 0.07, 0.06 and minority 0.05 × 2, 0.04, 0.02 × 3, 0.00. These 5f orbitals are found without spin–orbit coupling, which would mix them, so the real states are combinations of them.", "The electrons with a U may settle in several states, and this is the lowest that a search found in this cell. The orbitals with a U have less symmetry than the starting structure, and the atoms were free to follow."]}, "run_times": {"relaxation_and_ground_state": ["The learned potential PET-OMat, first guess at the structure, which DFT may not use (14 atoms): 8 s on 4 vCPUs (Intel Xeon).", "r²SCAN+U single point, 12 runs (spin-polarised): from 30 s (14 atoms, 36 k-points, light settings) to 2.3 min (14 atoms, 36 k-points) on 4 vCPUs (Intel Xeon), summing to 12 min.", "r²SCAN+U single point, 6 runs (28 atoms, spin-polarised): from 12 s (25 k-points, light settings) to 85 s (72 k-points) on 16 vCPUs, summing to 4.1 min.", "r²SCAN+U search for the lowest filling of the orbitals, 3 runs (spin-polarised, light settings): from 62 s (28 atoms, 8 k-points) to 3.4 min (14 atoms, 16 k-points) on 4 vCPUs (Intel Xeon), summing to 7.0 min.", "r²SCAN+U relaxation, 4 runs (14 atoms, spin-polarised): from 75 s (144 k-points, 2 steps) to 5.8 min (36 k-points, 13 steps) on 16 vCPUs (Intel Xeon), summing to 13 min.", "r²SCAN+U single point with band energies, 3 runs (28 atoms, spin-polarised): from 28 s (12 k-points, bands at 13 k-points) to 2.1 min (72 k-points, bands at 66 k-points) on 16 vCPUs (Intel Xeon), summing to 3.8 min.", "r²SCAN+U+SOC single point with band energies (28 atoms, 12 k-points, bands at 13 k-points): 2.9 min on 16 vCPUs (AMD EPYC).", "r²SCAN+U+SOC single point with band energies (28 atoms, 12 k-points, with a search for the band edges over many further k-points): 43 min on 32 vCPUs (Intel Xeon).", "Together these used 31 vCPU-hours."]}}